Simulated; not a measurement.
{"formula": "C12H8CuN4O2", "space_group": "P-1", "property": "magnetic ground state among collinear orders", "method": {"name": "r²SCAN+rVV10", "program": "dft", "known_error": "On insulators without a U in our tests, it told rightly whether a magnet has a net moment or is an antiferromagnet in 124 of 135, missed measured ordered moments by 0.4 μB on average, and gave an order to 9 of 22 that really have none. Its competing phases and elements may have used any of our builds. Put on one zero, their energies agreed within 0.13 meV per atom in nine of ten, but about one magnetic run in fifty ended in another state."}, "notes": ["The moments are spins alone, and a site's is that within a sphere whose radius is about 0.4 of its atom's shortest bond.", "A label such as N2 counts that element's sites, in the structure's order.", "Without a U, the gap in r²SCAN+rVV10 of a compound with moments on an open d shell can be several times too narrow."], "caution": "Some of these results are doubtful; see the notes after them.", "structure": {"cell": {"a": 6.49, "b": 9.824, "c": 10.204, "alpha": 116.19, "beta": 98.35, "gamma": 103.57}, "sites": [["Cu", "2i", 0.2258, 0.1595, 0.0628], ["C", "2i", 0.2031, 0.1467, 0.4738], ["C", "2i", 0.2126, 0.1059, 0.3267], ["C", "2i", 0.2049, 0.3004, 0.5696], ["C", "2i", 0.2253, 0.3597, 0.3677], ["C", "2i", 0.2159, 0.4089, 0.5163], ["C", "2i", 0.24, 0.4631, 0.2985], ["C", "2i", 0.2553, 0.6237, 0.3757], ["C", "2i", 0.2573, 0.4744, 0.0781], ["C", "2i", 0.2634, 0.8328, 0.9165], ["C", "2i", 0.2711, 0.7105, 0.299], ["C", "2i", 0.271, 0.635, 0.1475], ["C", "2i", 0.3034, 0.0519, 0.7676], ["O", "2i", 0.3107, 0.7211, 0.8333], ["O", "2i", 0.3484, 0.9628, 0.6595], ["N", "2i", 0.209, 0.9384, 1.0022], ["N", "2i", 0.2238, 0.2099, 0.2754], ["N", "2i", 0.2424, 0.391, 0.1518], ["N", "2i", 0.2565, 0.1453, 0.8717], ["H", "2i", 0.1986, 0.0598, 0.5123], ["H", "2i", 0.2003, 0.3366, 0.6858], ["H", "2i", 0.2117, -0.0115, 0.2458], ["H", "2i", 0.2199, 0.5298, 0.5904], ["H", "2i", 0.2592, 0.408, 0.961], ["H", "2i", 0.2597, 0.6827, 0.4946], ["H", "2i", 0.2884, 0.8368, 0.3591], ["H", "2i", 0.2845, 0.6984, 0.0835]], "relaxed_in": "r²SCAN+rVV10", "starting_structure": "a measured one from the Crystallography Open Database"}, "values": {"magnetic_order": "ferromagnetic", "kind_of_order_is_decided_in_this_method": false, "net_moment_μB_per_formula_unit": 1.0, "magnetisation_T": 0.043, "site_moments_μB": {"Cu": 0.65, "N2": 0.05, "N3": 0.06}, "list_of_orders": [{"order": "spins opposed in all of the Cu–Cu pairs at 3.33 Å, all at 5.21 Å and none at 7.54 Å", "energy_meV_per_magnetic_atom": -0.2}, {"order": "spins opposed in all of the Cu–Cu pairs at 3.33 Å, none at 5.21 Å and all at 7.54 Å", "energy_meV_per_magnetic_atom": -0.2}, {"order": "spins opposed in all of the Cu–Cu pairs at 3.33 Å, none at 5.21 Å and none at 7.54 Å", "energy_meV_per_magnetic_atom": -0.2}, {"order": "spins opposed in none of the Cu–Cu pairs at 3.33 Å, all at 5.21 Å and none at 7.54 Å", "energy_meV_per_magnetic_atom": -0.1}, {"order": "parallel spins", "energy_meV_per_magnetic_atom": 0}]}, "ground_state": {"method": "r²SCAN+rVV10", "program": "dft", "energy_above_hull_meV_per_atom": 230}, "notes_on_the_results": {"notes": ["By their coarse meshes of k-points, the list's energies can be several meV off.", "The lowest orders that were compared lie within 1 meV per magnetic atom of each other, so in this method the crystal would order only below about 10 K, if at all, unless other pairs of spins couple more strongly.", "Its volume ends 5% smaller than in the measured structure from which it began. The calculation leaves out thermal and zero-point expansion.", "The magnetic order is undecided, since the lowest states are too close to rank with confidence. One of them has opposed spins and no net moment, and the values are for another.", "No state is clearly lower than this one, of those found from 17 collinear starts. The list's distances and energies, per Cu, are from rougher runs with fewer k-points, on the structure relaxed from parallel spins. With the two compared states relaxed and with the full k-points, the lowest of them lies 0.1 meV per Cu below this state, which is too little to count. The gap depends on the order: in r²SCAN+rVV10 and on the same k-points, another state, with opposed spins and no net moment, has a gap that is 0.06 eV wider. The list leaves out further states, from −0.1 up."]}}